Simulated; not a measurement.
{"formula": "Ba8Cu3In4N5", "space_group": "Immm", "property": "relaxed structure and formation energy", "method": {"name": "r²SCAN+rVV10", "program": "dft", "known_error": "On compounds with a large volume per atom in our tests, it missed measured formation enthalpies by 0.06 eV per atom and volumes by 1.7% on average. Its competing phases and elements may have used any of our builds. Put on one zero, their energies agreed within 0.13 meV per atom in nine of ten, but about one magnetic run in fifty ended in another state."}, "notes": ["A learned potential took the relaxation's first steps, and DFT finished it. No distortion of lower symmetry was looked for, except any that an order of spins or orbitals brings, so the crystal may be unstable against one.", "The hull is built from a list of measured and predicted phases of these elements, in the same method. Most of those were relaxed by a learned potential and then loosely by DFT, which in a few left the potential's cell as it was.", "In our tests the cohesive energies of 22 transition metals missed by 0.4 eV per atom on average, and a compound carries its elements' errors in proportion.", "The states at the Fermi level are averaged over about 0.1 eV.", "A label such as Ba1 counts that element's sites, in the structure's order.", "The formation energy is relative to bcc Ba, fcc Cu, fcc In and N₂ molecules.", "Our list of phases has no other structure of this formula, so none was compared."], "values": {"formation_energy_eV_per_atom": -0.6, "energy_above_hull_meV_per_atom": 4, "cohesive_energy_eV_per_atom": 3.84, "band_gap_eV": 0.0, "states_at_fermi_level_per_eV_per_atom": 0.24, "unenhanced_sommerfeld_coefficient_mJ_per_K2_per_mol_of_atoms": 0.57, "density_g_per_cm3": 6.08, "volume_Å3_per_atom": 24.85, "magnetic_order": "none", "dimensions_of_bonding": 3, "is_polar": false, "nearest_neighbours_Å": {"Cu–N": 1.86, "Ba–N": 2.63, "In–In": 3.07}, "neighbours": {"Ba1": "3 N (1 at 2.77 and 2 at 2.78 Å), 4 Cu (2 at 3.38 and 2 at 3.40 Å) and 2 In at 3.80 Å", "Ba2": "3 N (1 at 2.63 and 2 at 2.77 Å), 2 Cu at 3.34 Å, 3 Ba (1 at 3.65 and 2 at 3.70 Å) and 2 In at 3.71 Å", "Cu1 and Cu2": "2 N at 1.86 to 1.96 Å (177 to 180° apart) and 8 Ba at 3.34 to 3.40 Å", "In1": "5 In (4 at 3.07 and 1 at 3.44 Å) and 4 Ba at 3.80 Å", "In2": "5 In (4 at 3.07 and 1 at 3.23 Å) and 4 Ba at 3.71 Å", "N1": "2 Cu at 1.96 Å (180° apart) and 4 Ba at 2.77 Å [NCu₂Ba₄ octahedron]", "N2": "1 Cu at 1.86 Å and 5 Ba (1 at 2.63, 2 at 2.77 and 2 at 2.78 Å) [NCuBa₅ octahedron]"}, "shortest_distances_of_other_pairs_Å": {"Cu–Cu": 3.86}, "lowest_mixture_of_other_formulas": [{"formula": "BaCuN", "space_group": "C2/c", "share_of_atoms": 0.45, "formation_energy_eV_per_atom": -0.521, "structure_is_from": "the Materials Project"}, {"formula": "BaIn2", "space_group": "Imma", "share_of_atoms": 0.3, "formation_energy_eV_per_atom": -0.664, "structure_is_from": "the Materials Project"}, {"formula": "Ba12N7", "space_group": "P2/m", "share_of_atoms": 0.224, "formation_energy_eV_per_atom": -0.672, "structure_is_from": "our own calculations"}, {"formula": "BaN2", "space_group": "C2/c", "share_of_atoms": 0.026, "formation_energy_eV_per_atom": -0.758, "structure_is_from": "the Materials Project"}], "energy_above_that_mixture_meV_per_atom": 4}, "measured": ["Measured: density 5.941 g/cm³ (orthorhombic, single crystal, from X-ray cell)."], "structure": {"cell": {"a": 3.929, "b": 12.597, "c": 20.079}, "sites": [["Ba", "8l", 0, 0.3433, 0.403], ["Ba", "8l", 0, 0.3552, 0.2082], ["Cu", "2a", 0, 0, 0], ["Cu", "4i", 0, 0, 0.1923], ["In", "4g", 0, 0.3636, 0], ["In", "4i", 0, 0, 0.4196], ["N", "2b", 0, 0.5, 0.5], ["N", "8l", 0, 0.1475, 0.1948]], "relaxed_in": "r²SCAN+rVV10", "before_relaxation": {"source": "a calculated one from the Open Quantum Materials Database", "space_group": "Immm", "cell": {"a": 3.963, "b": 12.794, "c": 20.271}, "sites": [["Ba", "8l", 0, 0.3446, 0.4027], ["Ba", "8l", 0, 0.355, 0.2081], ["Cu", "2a", 0, 0, 0], ["Cu", "4i", 0, 0, 0.1932], ["In", "4g", 0, 0.3601, 0], ["In", "4i", 0, 0, 0.4186], ["N", "2b", 0, 0.5, 0.5], ["N", "8l", 0, 0.1471, 0.1953]]}}, "notes_on_the_results": {"notes": ["Through its 3 N, Ba1 shares an edge with 1 Ba, and corners with 9 Ba (Ba–N–Ba 89 to 180°). Through its 3 N, Ba2 shares edges with 3 Ba, and corners with 6 Ba (Ba–N–Ba 91 to 178°). That count leaves out Cu and In.", "No lower state came from starting with parallel or opposed spins.", "Its electrons could fill whole bands, but these overlap the next by at least 0.88 eV."]}, "run_times": {"relaxation_and_ground_state": ["The learned potential PET-MAD, first guess at the structure, which DFT may not use (20 atoms): 12 s on 4 vCPUs (AMD EPYC).", "r²SCAN+rVV10 single point (20 atoms, 24 k-points, spin-polarised): 35 s on 4 vCPUs (AMD EPYC).", "r²SCAN+rVV10 single point, 11 runs: from 11 s (20 atoms, 80 k-points, light settings) to 39 s (40 atoms, 48 k-points, spin-polarised, light settings) on 16 vCPUs (AMD EPYC), summing to 4.0 min.", "r²SCAN+rVV10 relaxation, 2 runs (20 atoms, 5 steps): 22 s (80 k-points) and 31 s (216 k-points) on 16 vCPUs (AMD EPYC).", "r²SCAN+rVV10 single point with band energies (20 atoms, 96 k-points, bands at 99 k-points): 40 s on 16 vCPUs (AMD EPYC).", "Together these used 91 vCPU-minutes."]}}